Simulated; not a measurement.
{"formula": "Co5ZnAl2B2", "space_group": "P4/mbm", "property": "a calculation that gave no result", "of": {"calculation": "magnetocrystalline anisotropy", "settings": {"functional": "r2SCAN", "self-consistent": false}}, "method": {"name": "magnetocrystalline anisotropy, for the crystal as relaxed in r²SCAN", "program": "dft"}, "notes": ["The remaining notes are on the crystal's structure and ground state.", "r²SCAN puts the magnetic metals Cr, Fe and Co too low in energy beside many of their compounds, so one that has been made can seem unstable, most of all where that element is among its competing phases."], "caution": "The crystal's structure or ground state is in some doubt; see the notes after the results.", "structure": {"cell": {"a": 8.48, "c": 2.784}, "sites": [["Co", "2c", 0, 0.5, 0.5], ["Co", "8j", 0.0705, 0.2186, 0.5], ["Zn", "2a", 0, 0, 0], ["Al", "4g", 0.1763, 0.6763, 0], ["B", "4g", 0.375, 0.875, 0]], "relaxed_in": "r²SCAN", "starting_structure": "a calculated one from the Alexandria database"}, "ground_state": {"method": "r²SCAN", "program": "dft", "energy_above_hull_meV_per_atom": 47, "magnetic_order": "antiferromagnetic", "kind_of_order_is_decided_in_this_method": false}, "notes_on_the_results": {"notes": ["The anisotropy is not settled, since the spins' response to spin–orbit coupling comes out unstable. An unstable response may be the method's fault, or the calculated collinear order may be no minimum.", "The remaining notes are on the crystal's structure and ground state.", "The magnetic order is undecided, since the lowest states are too close to rank with confidence. DFT often gives a metal weak moments that the real one lacks, so this one's may not be real."]}, "run_times": {"this_calculation": ["r²SCAN single point with force-theorem magnetic anisotropy, stopped by an error, 3 runs (20 atoms, 325 k-points, spin-polarised): 2.6 to 10 min each on 16 vCPUs (Intel Xeon), summing to 15 min."]}}